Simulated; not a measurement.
{"formula": "CaAg2F8", "space_group": "C2/c", "property": "effective masses", "method": {"name": "r²SCAN without spin–orbit coupling or phonons, as the bare bands' conductivity masses, averaged over each edge's carriers at 300 K", "program": "The DFT code and BoltzTraP2 26.3.1"}, "notes": ["A carrier's mass is the harmonic mean over directions.", "The distance to the next band is the least at one k-point, among the states within 0.1 eV of the edge.", "A density-of-states mass gives the effective density of states at 300 K, and can lie under the conductivity mass where a band isn't parabolic.", "Values are capped at 50 mₑ. A heavier mass is only rough, and the interpolation's noise can make it far too light.", "Coordinates of k are in the reciprocal axes of the conventional cell.", "The remaining notes are on the crystal's structure and ground state.", "In our tests on oxides and fluorides of Cu or Ag that is beyond divalent, the gap in r²SCAN was typically 45 to 65% narrower than HSE06's, which may itself be too wide."], "caution": "Some of these results are doubtful; see the notes after them.", "structure": {"cell": {"a": 6.049, "b": 11.323, "c": 10.384, "beta": 96.39}, "sites": [["Ag", "8f", 0.1796, 0.1095, 0.0771], ["Ca", "4e", 0, 0.8501, 0.25], ["F", "8f", 0.1652, 0.0216, 0.9168], ["F", "8f", 0.032, 0.2327, 0.9687], ["F", "8f", 0.2737, 0.2943, 0.7685], ["F", "8f", 0.281, 0.0281, 0.6745]], "relaxed_in": "r²SCAN", "starting_structure": "a calculated one from the Alexandria database"}, "values": {"electron_mass_mₑ": 7.8, "electron_masses_by_direction_mₑ": {"along [101]": 4.9, "along b": 5.7, "at 24° from a": "over 50"}, "electron_density_of_states_mass_mₑ": 15, "effective_density_of_conduction_states_at_300_K_per_cm3": 1.4e+21, "conduction_bottom_at": "Γ", "distance_to_the_next_conduction_band_eV": 0.0, "hole_mass_mₑ": 30, "hole_masses_by_direction_mₑ": {"along b": 15, "along a": 41, "normal to the ab plane": "over 50"}, "hole_density_of_states_mass_mₑ": 23, "effective_density_of_valence_states_at_300_K_per_cm3": 2.7e+21, "valence_top_at": "Γ", "distance_to_the_next_valence_band_eV": 0.0}, "ground_state": {"method": "r²SCAN", "program": "dft", "energy_above_hull_meV_per_atom": 55, "magnetic_order": "none"}, "notes_on_the_results": {"notes": ["Electrons, whose edge lies at Γ: 4.89 mₑ along [101], 5.69 along b and over 160 at 24° from a, with a harmonic mean of 7.76. Their density-of-states mass, with all bands and valleys, is 14.9 mₑ. At the edge's own wavevector, the next band lies 0.11 eV higher. Among the states within 0.1 eV of the edge, that vertical distance falls to zero.", "Holes, whose edge lies at Γ: 15.0 mₑ along b, 41.1 along a and 130 normal to the ab plane, with a harmonic mean of 30.4. Their density-of-states mass, with all bands and valleys, is 22.7 mₑ. At the edge's own wavevector, the next band lies 0.05 eV lower. Among the states within 0.1 eV of the edge, that vertical distance falls to zero.", "With spin–orbit coupling the conduction bottom is at the zone-boundary point k = (0, 1, 0), so the electrons' masses may differ from these.", "The gap of these bands, 1.87 eV, is well under HSE06's with spin–orbit coupling, 3.48, so their edges may be other states than the real ones, or have other shapes.", "The remaining notes are on the crystal's structure and ground state.", "The crystal's relaxation moved far from the starting structure.", "The crystal lies 55 meV per atom above another structure of this formula, one built by analogy with a form of HgAu₂F₈, in space group P4/mcc."], "on_the_method": {"known_error": "We have no test on bands as narrow as its electrons' and holes', whose masses depend strongly on the functional, and whose real carriers often hop as small polarons."}}, "run_times": {"this_property": ["r²SCAN single point with band energies, 5 runs (22 atoms, 30 k-points): from 15 s (bands at 53 k-points) to 62 s (bands at 320 k-points) on 16 vCPUs (Intel Xeon), summing to 3.5 min.", "BoltzTraP2, band interpolation and Boltzmann transport (22 atoms, 11 bands, 480 irreducible k-points): 9 s on 4 vCPUs (AMD EPYC).", "Together these used 57 vCPU-minutes."]}}